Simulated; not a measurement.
{"formula": "Mn2Pd5Au", "space_group": "Pbam", "property": "Bader charges", "method": {"name": "r²SCAN, with Bader's analysis of the density", "program": "our DFT code", "known_error": "In our tests on over 100 crystals, our DFT code's and VASP's mean charges of an element differed by 0.01 e in the median, and by about 0.3 e at most, in perchlorates, where our DFT code's match a calculation with all the electrons."}, "notes": ["A Bader charge is not an oxidation state: in a salt it's usually smaller, and in an alloy it also counts how the atoms share the space.", "Our own script averages the atoms' charges, and gives any maximum of the density on a bond between two like atoms of a non-metal or metalloid to those atoms.", "Electrons between the atoms, as in an electride, count as an atom's unless the density has a maximum there.", "The values leave out spin–orbit coupling.", "The remaining notes are on the crystal's structure and ground state.", "r²SCAN can give a metal moments that are too large, or that the real one lacks, and can choose the wrong order."], "values": {"mean_charges_e": {"Mn": 0.99, "Pd": -0.3, "Au": -0.47}, "mean_basin_volumes_Å3": {"Mn": 10.9, "Pd": 16.2, "Au": 18.4}}, "structure": {"cell": {"a": 5.546, "b": 11.101, "c": 3.94}, "sites": [["Mn", "4g", 0.2413, 0.1281, 0], ["Pd", "2b", 0, 0, 0.5], ["Pd", "4g", 0.2513, 0.8743, 0], ["Pd", "4h", 0.005, 0.7503, 0.5], ["Au", "2d", 0, 0.5, 0.5]], "relaxed_in": "r²SCAN", "starting_structure": "a calculated one from the Open Quantum Materials Database"}, "ground_state": {"method": "r²SCAN", "program": "our DFT code", "energy_above_hull_meV_per_atom": 5, "magnetic_order": "ferromagnetic"}, "run_times": {"this_property": ["Our DFT code, r²SCAN single point with Bader charges (16 atoms, 448 k-points, spin-polarised): 2.2 min on 16 vCPUs (AMD EPYC)."]}}